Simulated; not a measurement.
{"formula": "SrSbF", "space_group": "P2_1/m", "property": "electric field gradients and quadrupole couplings", "method": {"name": "r²SCAN+rVV10", "program": "dft", "known_error": "In our tests on 74 crystals, 83 quadrupole couplings of various elements lay typically 10% from the measured ones, and within 25% four times in five, though small ones can be far off."}, "notes": ["The gradients are for atoms at rest. Vzz is the tensor's principal value of largest size. A coupling is the size of eQVzz/h, for the isotope's tabulated quadrupole moment Q (Stone, IAEA, INDC(NDS)-0833, 2021).", "Spin–orbit coupling is left out, which can move the gradients at and beside Sb. In our tests it moved some heavy elements' by next to nothing, and Bi's in Bi₂Se₃ by over half."], "caution": "Some of these results are doubtful; see the notes after them.", "values": {"sites": {"Sr": {"Vzz_1e21_V_per_m2": 0.79, "asymmetry": 0.65, "isotope": "87Sr", "quadrupole_coupling_size_MHz": 5.85, "highest_NQR_line_MHz": 0.941}, "Sb": {"Vzz_1e21_V_per_m2": -46.6, "asymmetry": 0.1, "Vzz_axis": "along c", "isotope": "121Sb", "quadrupole_coupling_size_MHz": 612, "highest_NQR_line_MHz": 183}, "F": {"Vzz_1e21_V_per_m2": -0.97, "asymmetry": 0.09}}}, "structure": {"cell": {"a": 4.359, "b": 4.393, "c": 7.833, "beta": 91.63}, "sites": [["Sr", "2e", 0.2426, 0.25, 0.3371], ["Sb", "2e", 0.7274, 0.25, 0.9999], ["F", "2e", 0.7514, 0.25, 0.5005]], "relaxed_in": "r²SCAN+rVV10", "starting_structure": "a calculated one from the Alexandria database"}, "ground_state": {"method": "r²SCAN+rVV10", "program": "dft", "energy_above_hull_meV_per_atom": 75, "magnetic_order": "none"}, "notes_on_the_results": {"notes": ["By Löwdin's projections, Sb's p orbital along the axis of Vzz holds 1.51 electrons, and the two across it 1.00 each on average. These counts move charge from anions to cations, so they compare only between sites with like neighbours, and to about 0.03 electron. In our tests such counts followed large changes of a gradient, but not always those of about 10%.", "At Sr and F, a coarser mesh of k-points may change the gradient by up to a quarter, or by 0.04 × 10²¹ V/m² where it is small."]}, "run_times": {"this_property": ["r²SCAN+rVV10 single point with electric field gradients, 2 runs (6 atoms): 13 s (1,280 k-points) and 19 s (2,704 k-points) on 16 vCPUs (AMD EPYC).", "r²SCAN+rVV10 single point (6 atoms, 576 k-points): 12 s on 16 vCPUs (AMD EPYC).", "Together these used 12 vCPU-minutes."]}}